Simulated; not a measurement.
{"formula": "Ca3SiO5", "space_group": "P6_3mc", "property": "Seebeck coefficient against doping and temperature", "of": {"carriers": "electrons"}, "method": {"name": "Boltzmann equation at a constant relaxation time, on HSE06's bands with spin–orbit coupling, as our own script fitted them to its levels and r²SCAN's", "program": "The DFT code and BoltzTraP2 26.3.1", "known_error": "In our only tests with gaps over 1 eV in r²SCAN, on three oxides and TiCoSb, whose gaps reach 2.2 eV, it fell short of all 14 measured coefficients, typically by a third."}, "notes": ["BoltzTraP2 interpolated the bands from 86 k-points that symmetry leaves distinct, and misses further points near the edges by about 1 meV.", "Each mass is that of one parabolic band with as many electrons and the same conductivity or Seebeck coefficient.", "The values without an axis are for grains of all orientations side by side.", "While one sign of carrier conducts, the coefficient depends on how the relaxation time changes with energy, and not on its length. The second set of values has scattering in proportion to the density of states, which in doped crystals missed measurements by more, nearly always falling short, and sometimes had the wrong sign.", "The highest power factor is sought among the dopings of 10¹⁷ to 10²¹ per cm³ that give the coefficient the carriers' own sign, and leave the Fermi level within 0.5 eV of the gap.", "Doping only moves the Fermi level in the static crystal's bands, which is crude at 10²¹ per cm³. Phonon drag and polarons are left out, and whether the crystal can be so doped or so heated isn't calculated.", "The remaining notes are on the crystal's structure and ground state.", "The gap in r²SCAN is typically 20 to 30% too narrow, by our tests."], "caution": "Some of these results are doubtful; see the notes after them.", "values": {"net_doping_per_cm3": [1e+18, 1e+19, 1e+20, 1e+21], "seebeck_coefficient_microvolt_per_K": {"300 K": [-401, -210, -68, null], "600 K": [-491, -296, -123, null], "900 K": [-545, -348, -165, null]}, "seebeck_coefficient_with_scattering_by_density_of_states_microvolt_per_K": {"300 K": [-351, -167, -43, null], "600 K": [-442, -248, -85, null], "900 K": [-494, -298, -120, null]}, "seebeck_coefficient_by_axis_microvolt_per_K": {"a": {"300 K": [-400, -210, -68, null], "600 K": [-491, -296, -122, null], "900 K": [-544, -348, -164, null]}, "c": {"300 K": [-401, -210, -68, null], "600 K": [-492, -296, -124, null], "900 K": [-546, -349, -166, null]}}, "conductivity_over_relaxation_time_1e18_per_ohm_m_s": {"300 K": [0.057, 0.56, 5.4, null], "600 K": [0.055, 0.55, 5.3, null], "900 K": [0.053, 0.53, 5.1, null]}, "conductivity_over_relaxation_time_by_axis_1e18_per_ohm_m_s": {"a": {"300 K": [0.055, 0.55, 5.2, null], "600 K": [0.053, 0.53, 5.1, null], "900 K": [0.051, 0.51, 5.0, null]}, "c": {"300 K": [0.06, 0.59, 5.7, null], "600 K": [0.058, 0.58, 5.6, null], "900 K": [0.056, 0.56, 5.5, null]}}, "fermi_level_above_the_conduction_band_bottom_eV": {"300 K": [-0.05, 0.01, 0.15, null], "600 K": [-0.17, -0.04, 0.14, null], "900 K": [-0.3, -0.11, 0.11, null]}, "conductivity_mass_in_electron_masses": {"300 K": [0.5, 0.5, 0.53, null], "600 K": [0.51, 0.52, 0.54, null], "900 K": [0.53, 0.53, 0.55, null]}, "seebeck_mass_in_electron_masses": {"300 K": [0.49, 0.49, 0.5, null], "600 K": [0.49, 0.49, 0.5, null], "900 K": [0.5, 0.5, 0.5, null]}, "highest_power_factor_over_relaxation_time_1e10_W_per_m_K2_s": {"300 K": 2.9, "600 K": 8.0, "900 K": 14}, "doping_at_that_power_factor_per_cm3": {"300 K": 3e+19, "600 K": 8e+19, "900 K": 1e+20}, "seebeck_coefficient_at_that_power_factor_microvolt_per_K": {"300 K": -130, "600 K": -135, "900 K": -138}, "gap_of_these_bands_eV": 4.37}, "structure": {"cell": {"a": 7.193, "c": 5.464}, "sites": [["Ca", "6c", 0.1511, 0.8489, 0], ["Si", "2b", "1/3", "2/3", 0.464], ["O", "2a", 0, 0, 0.2573], ["O", "2b", "1/3", "2/3", 0.161], ["O", "6c", 0.2095, 0.7905, 0.5631]], "relaxed_in": "r²SCAN", "starting_structure": "a calculated one from the Materials Project"}, "ground_state": {"method": "r²SCAN", "program": "dft", "energy_above_hull_meV_per_atom": 28, "magnetic_order": "none"}, "notes_on_the_results": {"notes": ["The bands are r²SCAN's, corrected by a fit to HSE06's own levels at 36 k-points. Near the edges the fit misses a point that is left out of it by about 1 meV, on average.", "The bands have a gap of 4.37 eV, against a gap of 3.37 eV in r²SCAN with spin–orbit coupling.", "Within 0.3 eV of their bottom, the conduction bands have minima at Γ (one valley).", "A null Seebeck coefficient at one doping is where the Fermi level would lie over 0.5 eV beyond the gap, which wasn't calculated.", "The remaining notes are on the crystal's structure and ground state.", "Another structure of this formula, one from the Materials Project in space group P-1, lies 12 meV per atom below the crystal."]}, "run_times": {"this_property": ["r²SCAN+SOC single point with band energies, 5 runs (18 atoms, 80 k-points): from 20 s (bands at 7 k-points) to 54 s (bands at 84 k-points) on 16 vCPUs (Intel Xeon), summing to 2.6 min.", "Gaussian-process model of a hybrid's correction to the bands, 3 runs: 1 to 2 s each on 4 vCPUs (AMD EPYC), summing to 4 s.", "HSE06+SOC single point with band energies, 3 runs (18 atoms, 3×3×3 k-mesh, light settings): from 4.1 min (bands at 9 k-points) to 10 min (bands at 12 k-points) on 16 vCPUs (Intel Xeon), summing to 20 min.", "BoltzTraP2, band interpolation and Boltzmann transport (18 atoms, 4 bands, 86 irreducible k-points): 3 s on 4 vCPUs (AMD EPYC).", "BoltzTraP2, band interpolation and search for valleys (18 atoms, 4 bands, 86 irreducible k-points): 3 s on 4 vCPUs (AMD EPYC).", "Together these used 6.0 vCPU-hours."]}}